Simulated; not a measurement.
{"material": "amorphous SiO₂/largely crystalline HfO₂ with an oxide layer of 50% Ba and 50% W", "family": "dipole layers between amorphous silica and largely crystalline hafnia", "design": {"dopant": "Ba", "codopant": "W", "share": 50}, "added_cations_1e14_per_cm2": {"Ba": 3.63, "W": 3.63}, "method": "Learned potentials made this structure. NEP89 quenched the two films, and PET-MAD relaxed them, and then, with every mass set to 25 u, melted the middle of the stack at 5000 K, held it at 3200 K for 4.5 ps, cooled it to 1400 K in 9 ps and then to 100 K, and relaxed it. r²SCAN at 500 eV (PAW, Γ point, dipole correction) then relaxed it for up to 12 steps, towards 0.12 eV/Å. Atoms tagged 0 stayed where the potentials put them, and those tagged 2 moved as one body. The undoped stacks' and crystalline oxides' values were calculated beforehand in the DFT code, with the same PAW files. A threshold shift is the vacuum step of a blank, which is the same stack with a layer of HfO₂, less this stack's.", "check_against_measurements": "This method missed its check: for six elements, differences between mean shifts were 0.32 V off, where 0.25 was allowed and predicting no change gives 0.44. That supports a large change's direction, and not its size. The other quantities are unchecked. No measured shift was compared for Ba. No measured shift was compared for W.", "limits": "There is no silicon channel, gate metal or fixed charge, and the layer was put at the interface by hand. The potentials have no explicit long-range electrostatics. PET-MAD's energies favour large dipoles more than r²SCAN's do, so it probably exaggerates differences between layers. The slab's free faces can set its gap. The melt's height is fixed by an assumed volume for each oxide, which the added thickness mostly repeats.", "note": "This is one small glass. Its step scatters from glass to glass by 0.6 to 1.2 V, depending on the layer, so only the mean of many is a prediction. A state's shares are as the DFT code divides it among the atoms, and another division would give other shares.", "zero_of_the_shifts": "The blank only adds HfO₂ to HfO₂, which should shift nothing, yet its vacuum step lies 0.26 ± 0.05 V from that of the stack with no layer, for an unknown cause. So the zero of these shifts is unsure by about that much, and those from the blank were mostly more negative than the measured ones.", "threshold_shift_of_all_cells_V": {"mean": -0.804, "standard_error": 0.086, "cells": 128, "mean_from_the_stack_with_no_layer": -0.54}, "r2SCAN": {"vacuum_step_hafnia_less_silica_eV": -0.86, "slab_gap_eV": 3.381, "highest_filled_state_shares": {"O": 0.95, "Si": 0.0, "Hf": 0.05, "Ba": 0.0, "W": 0.0}, "lowest_empty_state_shares": {"O": 0.38, "Si": 0.0, "Hf": 0.05, "Ba": 0.0, "W": 0.57}, "threshold_shift_V": -0.82, "largest_force_left_eV_per_angstrom": 0.101, "dopants": {"Ba": {"effective_coordination_number": 4.99, "oxygen_bond_angstrom": 2.674, "share_of_its_oxygens_on_Si": 0.39, "share_of_its_oxygens_on_Hf": 0.33}, "W": {"effective_coordination_number": 4.26, "oxygen_bond_angstrom": 1.811, "share_of_its_oxygens_on_Si": 0.06, "share_of_its_oxygens_on_Hf": 0.56}}, "Si_O_Si_bridges": 45, "oxygens_on_one_Si": 6, "O_O_bonds": 0}, "structure_from_the_learned_potentials": {"cell_angstrom": [10.5, 10.5, 30.0], "elements": "O O Si O O Si O Si Si O O O Si O O O O O O O O O O Si O O O O O Si Si O Si Si O O O O Si O O O O Si Si O Si Si Si O O Si Si O Si O O O Si O O O Si O Si O O Si O O O Si O O Hf O O O Hf O Hf O O O O O O Hf O O Hf O O O O O Hf O Hf O Hf O Hf O Hf Hf O Hf Hf Hf O Hf O O Hf O O Hf O Hf O Hf O O O O O O O O Hf Hf O Hf O O O O Hf O Hf O O O Ba O O O W O O O O O W W O O W O Ba Ba O O O O O Ba", "tags": "101110010000011110111100011001100101111000100010100000101101001000011010121221211211122112111121122211222212222121212122112212211112111222211212111111111111111111111111", "positions_angstrom": [[6.707, 7.796, 11.298], [4.267, 9.809, 8.637], [2.261, 1.519, 11.398], [10.033, 3.115, 13.281], [0.667, 1.943, 11.221], [1.011, 0.326, 6.59], [6.202, 9.382, 6.716], [7.69, 0.292, 12.004], [4.406, 6.244, 7.058], [1.91, 1.123, 5.488], [3.037, 5.492, 7.449], [6.726, 3.792, 5.029], [10.164, 8.204, 6.477], [1.149, 6.496, 9.822], [8.674, 0.813, 13.207], [2.461, 0.213, 12.329], [8.905, 3.603, 11.046], [7.624, 4.59, 7.447], [2.306, 9.136, 10.267], [6.394, 10.065, 12.599], [3.026, 2.78, 12.023], [2.82, 1.166, 9.911], [8.337, 10.475, 7.707], [10.288, 6.881, 9.018], [7.386, 8.302, 8.755], [1.855, 4.005, 9.185], [8.417, 9.706, 10.977], [5.408, 3.419, 7.31], [9.9, 5.67, 8.012], [2.65, 9.117, 11.897], [5.776, 8.526, 12.502], [10.489, 1.35, 7.295], [3.357, 1.663, 6.015], [1.798, 5.104, 10.359], [8.288, 2.269, 6.375], [0.676, 4.604, 11.45], [3.187, 5.238, 11.161], [2.376, 4.801, 13.581], [7.88, 8.29, 10.302], [9.252, 4.658, 5.525], [2.946, 2.609, 7.296], [0.332, 9.541, 5.864], [4.227, 8.684, 12.035], [2.288, 4.052, 7.624], [7.985, 3.82, 6.057], [8.599, 2.178, 9.011], [7.776, 2.78, 10.244], [4.647, 9.438, 7.096], [2.791, 10.22, 9.172], [0.233, 6.815, 5.842], [1.908, 10.267, 7.814], [6.268, 4.406, 8.3], [8.918, 1.454, 7.613], [4.84, 5.424, 5.692], [10.338, 3.235, 11.713], [10.433, 8.205, 8.091], [1.637, 8.212, 12.704], [6.578, 3.763, 9.744], [7.622, 9.087, 7.37], [9.186, 7.244, 10.227], [4.16, 0.255, 6.243], [5.475, 5.844, 8.267], [9.479, 1.864, 14.193], [4.175, 7.852, 6.849], [10.364, 5.351, 6.48], [8.543, 8.26, 6.317], [1.026, 4.237, 6.623], [3.563, 4.255, 12.455], [7.13, 5.899, 16.539], [4.233, 2.712, 5.099], [7.202, 1.599, 11.172], [5.255, 3.833, 5.714], [8.422, 9.399, 19.336], [6.652, 0.706, 24.911], [7.071, 2.413, 20.875], [6.656, 4.206, 24.921], [1.401, 0.704, 24.912], [0.427, 9.348, 19.24], [2.697, 9.447, 24.542], [9.507, 7.499, 17.401], [6.942, 6.028, 20.692], [9.422, 2.454, 23.152], [8.085, 0.663, 21.093], [4.713, 0.817, 17.52], [0.439, 5.936, 19.408], [9.094, 7.706, 24.964], [6.7, 5.953, 22.959], [10.432, 2.349, 16.789], [5.446, 4.434, 21.054], [6.697, 9.456, 22.954], [1.789, 5.904, 20.866], [0.31, 0.719, 21.197], [2.826, 7.68, 21.123], [5.57, 7.718, 21.376], [6.702, 2.463, 22.957], [8.129, 7.632, 21.066], [9.564, 4.191, 19.654], [1.449, 5.95, 22.959], [2.699, 2.45, 24.545], [6.653, 7.707, 24.913], [7.014, 9.421, 20.854], [5.638, 9.431, 19.369], [7.949, 9.453, 24.538], [4.169, 9.449, 23.152], [0.035, 0.704, 23.438], [7.95, 2.452, 24.542], [3.405, 5.823, 19.452], [7.95, 5.953, 24.544], [2.698, 5.948, 24.547], [0.034, 7.703, 23.438], [3.842, 7.7, 24.969], [4.392, 0.608, 19.633], [3.847, 4.198, 24.971], [8.704, 2.566, 15.432], [5.283, 7.7, 23.442], [0.318, 7.737, 21.296], [4.172, 5.951, 23.159], [9.524, 0.616, 19.533], [1.401, 7.7, 24.914], [0.038, 4.204, 23.442], [0.436, 2.567, 19.113], [1.724, 9.417, 20.783], [9.094, 0.701, 24.963], [9.421, 9.454, 23.146], [5.555, 2.41, 19.602], [3.842, 0.695, 24.965], [1.452, 2.46, 22.958], [9.683, 0.722, 17.526], [0.289, 4.119, 21.3], [2.824, 0.7, 20.953], [4.374, 7.735, 19.77], [5.288, 4.203, 23.446], [3.163, 2.533, 19.233], [1.656, 2.423, 20.771], [2.805, 4.106, 21.067], [4.174, 2.453, 23.158], [1.448, 9.451, 22.955], [9.097, 4.201, 24.965], [5.283, 0.701, 23.439], [3.946, 5.496, 15.869], [9.609, 7.685, 19.618], [1.405, 4.203, 24.92], [1.492, 6.766, 15.52], [9.422, 5.953, 23.155], [10.3, 6.751, 12.844], [1.846, 1.28, 17.009], [8.433, 5.906, 19.128], [0.222, 1.212, 14.999], [8.86, 5.88, 16.852], [3.162, 9.36, 19.21], [3.301, 9.784, 15.613], [8.446, 2.43, 19.367], [3.933, 2.134, 15.098], [4.98, 4.313, 13.093], [4.273, 4.011, 19.554], [2.292, 5.215, 15.359], [9.502, 4.227, 17.458], [5.878, 6.605, 19.108], [3.439, 0.93, 16.272], [8.026, 4.256, 21.038], [6.044, 3.701, 15.271], [5.254, 7.826, 16.136], [5.565, 0.601, 21.326], [9.448, 5.845, 15.205], [5.981, 7.799, 13.888], [1.434, 3.929, 16.253], [4.872, 4.246, 17.951], [0.643, 9.333, 16.368]]}, "structure_after_r2SCAN": {"cell_angstrom": [10.5, 10.5, 30.0], "elements": "O O Si O O Si O Si Si O O O Si O O O O O O O O O O Si O O O O O Si Si O Si Si O O O O Si O O O O Si Si O Si Si Si O O Si Si O Si O O O Si O O O Si O Si O O Si O O O Si O O Hf O O O Hf O Hf O O O O O O Hf O O Hf O O O O O Hf O Hf O Hf O Hf O Hf Hf O Hf Hf Hf O Hf O O Hf O O Hf O Hf O Hf O O O O O O O O Hf Hf O Hf O O O O Hf O Hf O O O Ba O O O W O O O O O W W O O W O Ba Ba O O O O O Ba", "tags": "101110010000011110111100011001100101111000100010100000101101001000011010121221211211122112111121122211222212222121212122112212211112111222211212111111111111111111111111", "positions_angstrom": [[6.687, 7.735, 11.284], [4.267, 9.809, 8.637], [2.226, 1.468, 11.386], [10.102, 3.02, 13.314], [0.634, 1.881, 11.185], [1.011, 0.326, 6.59], [6.202, 9.382, 6.716], [7.631, 0.232, 11.907], [4.406, 6.244, 7.058], [1.91, 1.123, 5.488], [3.037, 5.492, 7.449], [6.726, 3.792, 5.029], [10.164, 8.204, 6.477], [1.136, 6.478, 9.826], [8.649, 0.803, 13.036], [2.432, 0.158, 12.305], [8.811, 3.449, 11.163], [7.624, 4.59, 7.447], [2.302, 9.093, 10.246], [6.382, 9.994, 12.578], [2.974, 2.74, 12.004], [2.804, 1.134, 9.906], [8.337, 10.475, 7.707], [10.288, 6.881, 9.018], [7.386, 8.302, 8.755], [1.856, 3.992, 9.179], [8.396, 9.653, 10.922], [5.408, 3.419, 7.31], [9.9, 5.67, 8.012], [2.633, 9.063, 11.882], [5.753, 8.46, 12.494], [10.489, 1.35, 7.295], [3.357, 1.663, 6.015], [1.742, 5.07, 10.365], [8.288, 2.269, 6.375], [0.577, 4.542, 11.394], [3.102, 5.213, 11.21], [2.254, 4.68, 13.599], [7.863, 8.231, 10.298], [9.252, 4.658, 5.525], [2.946, 2.609, 7.296], [0.332, 9.541, 5.864], [4.211, 8.637, 12.013], [2.288, 4.052, 7.624], [7.985, 3.82, 6.057], [8.599, 2.178, 9.011], [7.721, 2.716, 10.237], [4.647, 9.438, 7.096], [2.785, 10.193, 9.174], [0.233, 6.815, 5.842], [1.908, 10.267, 7.814], [6.268, 4.406, 8.3], [8.918, 1.454, 7.613], [4.84, 5.424, 5.692], [10.3, 3.148, 11.73], [10.433, 8.205, 8.091], [1.62, 8.144, 12.673], [6.574, 3.759, 9.739], [7.622, 9.087, 7.37], [9.167, 7.189, 10.212], [4.16, 0.255, 6.243], [5.475, 5.844, 8.267], [9.439, 1.743, 14.123], [4.175, 7.852, 6.849], [10.364, 5.351, 6.48], [8.543, 8.26, 6.317], [1.026, 4.237, 6.623], [3.466, 4.212, 12.487], [6.919, 5.611, 16.443], [4.233, 2.712, 5.099], [7.066, 1.48, 11.03], [5.255, 3.833, 5.714], [8.097, 9.044, 19.174], [6.343, 0.331, 24.772], [6.792, 2.052, 20.749], [6.346, 3.83, 24.781], [1.092, 0.329, 24.772], [0.116, 9.003, 19.119], [2.388, 9.071, 24.403], [9.262, 7.191, 17.298], [6.634, 5.671, 20.554], [9.114, 2.078, 23.012], [7.787, 0.292, 20.956], [4.511, 0.5, 17.401], [0.143, 5.586, 19.281], [8.785, 7.33, 24.824], [6.392, 5.577, 22.82], [10.278, 2.074, 16.751], [5.139, 4.09, 20.91], [6.388, 9.08, 22.814], [1.485, 5.531, 20.737], [0.012, 0.359, 21.052], [2.522, 7.311, 20.982], [5.256, 7.342, 21.227], [6.392, 2.087, 22.818], [7.818, 7.287, 20.934], [9.265, 3.849, 19.54], [1.14, 5.575, 22.82], [2.39, 2.074, 24.406], [6.344, 7.332, 24.773], [6.698, 9.06, 20.711], [5.325, 9.054, 19.21], [7.64, 9.077, 24.398], [3.86, 9.073, 23.012], [-0.274, 0.328, 23.298], [7.641, 2.076, 24.402], [3.087, 5.438, 19.319], [7.64, 5.577, 24.405], [2.389, 5.572, 24.407], [-0.275, 7.327, 23.299], [3.534, 7.324, 24.83], [4.095, 0.246, 19.503], [3.538, 3.823, 24.832], [8.592, 2.37, 15.345], [4.974, 7.325, 23.302], [0.016, 7.376, 21.159], [3.863, 5.575, 23.019], [9.218, 0.244, 19.397], [1.092, 7.324, 24.775], [-0.271, 3.828, 23.302], [0.179, 2.256, 18.98], [1.423, 9.053, 20.656], [8.785, 0.325, 24.823], [9.112, 9.079, 23.006], [5.26, 2.048, 19.508], [3.533, 0.319, 24.825], [1.143, 2.084, 22.819], [9.466, 0.43, 17.403], [-0.004, 3.756, 21.168], [2.533, 0.322, 20.83], [4.055, 7.358, 19.629], [4.979, 3.827, 23.306], [2.877, 2.15, 19.117], [1.368, 2.052, 20.65], [2.514, 3.731, 20.939], [3.865, 2.077, 23.018], [1.138, 9.075, 22.816], [8.788, 3.826, 24.826], [4.974, 0.325, 23.3], [3.75, 5.436, 15.926], [9.297, 7.332, 19.503], [1.096, 3.827, 24.78], [1.21, 6.543, 15.497], [9.113, 5.577, 23.016], [10.287, 6.663, 12.887], [1.679, 0.985, 16.937], [8.142, 5.567, 19.006], [0.116, 0.994, 14.93], [8.652, 5.567, 16.738], [2.843, 8.998, 19.058], [3.122, 9.519, 15.471], [8.169, 2.076, 19.246], [3.772, 1.877, 14.994], [4.872, 4.291, 13.144], [3.97, 3.644, 19.425], [2.13, 5.048, 15.387], [9.286, 3.921, 17.369], [5.563, 6.226, 18.966], [3.252, 0.657, 16.141], [7.722, 3.904, 20.91], [5.874, 3.436, 15.266], [5.244, 7.706, 16.16], [5.264, 0.209, 21.182], [9.232, 5.545, 15.092], [5.969, 7.742, 13.881], [1.315, 3.708, 16.242], [4.545, 3.821, 17.807], [0.5, 9.055, 16.397]]}, "run_times": ["melt and quench of 2 cells with the learned potential PET-MAD, 64 runs (168 atoms): 2,217 to 6,016 s each on 4 vCPUs (AMD EPYC, Intel Xeon).", "r²SCAN relaxation, 128 runs (168 atoms): 144 to 1,282 s each on 16 vCPUs (AMD EPYC, Intel Xeon).", "HSE06 single point, 4 runs (168 atoms): 447 to 1,241 s each on 16 vCPUs (AMD EPYC, Intel Xeon)."]}